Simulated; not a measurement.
{"formula": "LaPdZn2Ga", "space_group": "Imm2", "property": "orbital make-up of the electronic states", "method": {"name": "r²SCAN, with Löwdin's projections of the states", "program": "our DFT code", "known_error": "In our tests on 61 crystals, our DFT code and VASP agreed within 0.05 eV on a centre and 1 point on a share nine times in ten, but another choice of orbitals often changes a share by 10 to 60% of itself, and typically moves a centre by 0.1 eV, or by 0.3 for an early metal's d and 0.7 for a metal's p."}, "notes": ["Our DFT code projects the states on free atoms' orbitals, made orthogonal by Löwdin's method, and our own script averages over energy, so counts and shares are approximate.", "A shell's centre is the mean energy of the middle 80% of its filled states, over all its element's atoms, and its marks are the means around their 10% and 90% points. Its count includes its share of the bonds, so a formally empty shell has one too.", "In our tests against measurement (in arXiv:1505.05245 and arXiv:2007.11150), r²SCAN put the d states of Zn and Cd 1.6 to 3.2 eV too high.", "Energies are from the Fermi level, and states are counted down to −12 eV, or −17 for La 5d, Zn 3d, Ga 4s and Ga 4p. A shell may have gaps between its marks, so its centre is a mean and needn't be a level. Weight in a distant band can pull a mark far out, and the centre too.", "Densities of states are of both spins, and are converged to about 5%, except beside narrow peaks and in dips. Those at the Fermi level are averaged over about 0.1 eV, so beside a steep edge they take in its tail.", "The rest of the states lies in shells that aren't named, such as most elements' outer s, or in no orbital, as between the atoms. Most metals' empty p shells aren't projected on, so their neighbours' counts and shares take in part of that weight.", "The d shell of La is wide enough to take in part of the neighbours' states, so its weight in the filled states and at the Fermi level can be too high.", "The f shell of La is empty in the free atom, so its count is mixed in from other states, and its weight in the filled states and at the Fermi level depends much on the projection."], "values": {"filled_shells": {"La 5d": {"electrons_per_atom": 2.3, "centre_eV": -2.22, "lower_mark_eV": -6.4, "upper_mark_eV": -0.2}, "La 4f": {"electrons_per_atom": 0.2, "centre_eV": -1.71, "lower_mark_eV": -4.8, "upper_mark_eV": -0.2}, "Pd 4d": {"electrons_per_atom": 9.4, "centre_eV": -3.16, "lower_mark_eV": -4.4, "upper_mark_eV": -1.9}, "Zn 3d": {"electrons_per_atom": 9.9, "centre_eV": -7.38, "lower_mark_eV": -7.8, "upper_mark_eV": -6.9}, "Ga 4s": {"electrons_per_atom": 1.3, "centre_eV": -6.64, "lower_mark_eV": -8.4, "upper_mark_eV": -2.1}, "Ga 4p": {"electrons_per_atom": 2.8, "centre_eV": -2.37, "lower_mark_eV": -5.7, "upper_mark_eV": -0.4}}, "states_at_the_fermi_level_per_eV_per_atom": 0.54, "mean_states_per_eV_per_atom_in_ranges_from_the_fermi_level": {"−1.5 to 0 eV": 0.52, "−0.3 to 0 eV": 0.54, "0 to 0.3 eV": 0.58, "0 to 1.5 eV": 0.46}, "shares_at_the_fermi_level_percent": {"La 5d": 42, "Ga 4p": 24, "Pd 4d": 10, "La 4f": 3, "Ga 4s": 2, "Zn 3d": 1, "the rest": 18}, "states_at_the_fermi_level_per_eV_per_atom_of_its_element": {"La 5d": 1.13, "La 4f": 0.086, "Pd 4d": 0.27, "Zn 3d": 0.015, "Ga 4s": 0.05, "Ga 4p": 0.65}}, "structure": {"cell": {"a": 4.465, "b": 4.517, "c": 9.664}, "sites": [["La", "2a", 0, 0, 0], ["Pd", "2b", 0, 0.5, 0.2576], ["Zn", "2a", 0, 0, 0.6299], ["Zn", "2b", 0, 0.5, 0.7494], ["Ga", "2a", 0, 0, 0.3741]], "relaxed_in": "r²SCAN", "starting_structure": "a calculated one from the Alexandria database"}, "ground_state": {"method": "r²SCAN", "program": "our DFT code", "energy_above_hull_meV_per_atom": 61, "magnetic_order": "none"}, "notes_on_the_results": {"notes": ["Within 1.5 eV of the Fermi level the density of states, per eV and atom and averaged over about 0.1 eV, is highest (0.63) at +0.20 eV. Within 1.5 eV of the Fermi level it is lowest (0.35) at the upper end of that range."]}, "run_times": {"this_property": ["Our DFT code, r²SCAN single point with density of states (5 atoms, 9×9×9 k-mesh, 16×16×16 k-mesh for the density of states): 39 s on 16 vCPUs (Intel Xeon)."]}}